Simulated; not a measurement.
{"formula": "ZnZr6N4", "space_group": "Cmcm", "property": "orbital make-up of the electronic states", "method": {"name": "r²SCAN, with Löwdin's projections of the states", "program": "our DFT code", "known_error": "In our tests on 61 crystals, our DFT code and VASP agreed within 0.05 eV on a centre and 1 point on a share nine times in ten, but another choice of orbitals often changes a share by 10 to 60% of itself, and typically moves a centre by 0.1 eV, or by 0.3 for an early metal's d and 0.7 for a metal's p."}, "notes": ["Our DFT code projects the states on free atoms' orbitals, made orthogonal by Löwdin's method, and our own script averages over energy, so counts and shares are approximate.", "A shell's centre is the mean energy of the middle 80% of its filled states, over all its element's atoms, and its marks are the means around their 10% and 90% points. Its count includes its share of the bonds, so a formally empty shell has one too.", "What a shell has below the lowest energy that is counted, as in the 2s bands of N, O and F, is left out, so its count can be short.", "In our tests against measurement (in arXiv:1505.05245 and arXiv:2007.11150), r²SCAN put the d states of Zn and Cd 1.6 to 3.2 eV too high.", "Energies are from the Fermi level, and states are counted down to −12 eV, or −17 for Zn 3d. A shell may have gaps between its marks, so its centre is a mean and needn't be a level. Weight in a distant band can pull a mark far out, and the centre too.", "Densities of states are of both spins, and are converged to about 5%, except beside narrow peaks and in dips. Those at the Fermi level are averaged over about 0.1 eV, so beside a steep edge they take in its tail.", "The rest of the states lies in shells that aren't named, such as most elements' outer s, or in no orbital, as between the atoms. Most metals' empty p shells aren't projected on, so their neighbours' counts and shares take in part of that weight."], "structure": {"cell": {"a": 3.319, "b": 11.044, "c": 17.141}, "sites": [["Zn", "4c", 0, 0.1588, 0.25], ["Zr", "4a", 0, 0, 0], ["Zr", "4c", 0, 0.8509, 0.25], ["Zr", "8f", 0, 0.2774, 0.0799], ["Zr", "8f", 0, 0.4631, 0.6497], ["N", "8f", 0, 0.0937, 0.6206], ["N", "8f", 0, 0.3617, 0.539]], "relaxed_in": "r²SCAN", "starting_structure": "a calculated one from the Alexandria database"}, "values": {"filled_shells": {"Zn 3d": {"electrons_per_atom": 9.9, "centre_eV": -7.52, "lower_mark_eV": -7.6, "upper_mark_eV": -7.4}, "Zr 4d": {"electrons_per_atom": 2.8, "centre_eV": -3.08, "lower_mark_eV": -6.1, "upper_mark_eV": -0.6}, "N 2p": {"electrons_per_atom": 4.1, "centre_eV": -5.21, "lower_mark_eV": -6.5, "upper_mark_eV": -4.0}}, "states_at_the_fermi_level_per_eV_per_atom": 0.34, "mean_states_per_eV_per_atom_in_ranges_from_the_fermi_level": {"−1.5 to 0 eV": 0.38, "−0.3 to 0 eV": 0.28, "0 to 0.3 eV": 0.44, "0 to 1.5 eV": 0.46}, "shares_at_the_fermi_level_percent": {"Zr 4d": 85, "N 2p": 8, "Zn 3d": 1, "the rest": 6}, "states_at_the_fermi_level_per_eV_per_atom_of_its_element": {"Zn 3d": 0.024, "Zr 4d": 0.54, "N 2p": 0.072}}, "ground_state": {"method": "r²SCAN", "program": "our DFT code", "energy_above_hull_meV_per_atom": 18, "magnetic_order": "none"}, "notes_on_the_results": {"notes": ["Within 1.5 eV of the Fermi level the density of states, per eV and atom and averaged over about 0.1 eV, is highest (0.52) at −1.05 eV. It stays above half of that from −2.48 to −0.28 eV, which reaches beyond those 1.5 eV. Within 1.5 eV of the Fermi level it is lowest (0.25) at −0.20 eV."]}, "run_times": {"this_property": ["Our DFT code, r²SCAN single point with density of states (22 atoms, 363 k-points, 1,764-point k-mesh for the density of states): 2.1 min on 16 vCPUs (AMD EPYC)."]}}